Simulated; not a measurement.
{"formula": "CaCuSn3", "space_group": "Cmmm", "property": "surface energy and work function", "of": {"face": "(0 0 1)", "termination": "half a plane of CaSn, with CuSn2 at 2.28 Å beneath it as cut"}, "method": {"name": "r²SCAN on a slab", "program": "dft", "known_error": "In our r²SCAN tests, work functions were 0.2 eV too low on average and up to 0.7 (37 faces of 16 crystals), and five elements' mean surface energies within 21% of measurement; compounds' are untested."}, "notes": ["The surface stress is rough: in our test on one face of a metal, it went from 0.8 to 1.9 N/m with the mesh and the thickness.", "The cut leaves half of one plane on each side, and a face that ends in a whole plane can have very different values.", "The cut breaks 14.6 Ca–Sn (3.41 to 3.58 Å), 9.1 Sn–Sn (2.85 to 3.22 Å), 7.3 Ca–Cu (3.50 Å) and 3.7 Cu–Sn (2.61 Å) bonds per nm², for the two new faces together.", "The slab is bare and stoichiometric. A learned potential (PET-OMat) chose its cut and starting positions, from which r²SCAN relaxed it, with its middle held. A reconstruction may have been missed, and no other thickness was tried.", "The values leave out spin–orbit coupling.", "The remaining notes are on the crystal's structure and ground state.", "r²SCAN puts grey tin, the reference for Sn, about 0.1 eV per atom too far below white tin, the metal (against the real difference in Mehl et al., arXiv:2010.07168). So a metal's formation energy can be about 0.1 eV too high for each Sn atom, as our fit to measured intermetallics also finds, with a wide scatter. That changes its energy above the hull only where elemental Sn is a competing phase."], "structure": {"cell": {"a": 4.545, "b": 24.104, "c": 4.56}, "sites": [["Ca", "4i", 0, 0.1696, 0], ["Cu", "4j", 0, 0.3879, 0.5], ["Sn", "4i", 0, 0.4408, 0], ["Sn", "4j", 0, 0.0595, 0.5], ["Sn", "4j", 0, 0.2841, 0.5]], "relaxed_in": "r²SCAN", "starting_structure": "a calculated one from the Alexandria database", "slab": {"atoms": 30, "thickness_A": 13.7, "surface_cell": {"a": 4.55, "b": 12.26, "gamma": 79.3}}}, "values": {"surface_energy_J_per_m2": 0.76, "work_function_eV": 3.8, "tensile_surface_stress_averaged_over_directions_N_per_m": 0.8, "outer_atoms_move_out_from_slab_middle_A": {"Ca": -0.38, "Sn": 0.1}}, "ground_state": {"method": "r²SCAN", "program": "dft", "energy_above_hull_meV_per_atom": 29, "magnetic_order": "none"}, "notes_on_the_results": {"notes": ["Another cut of this face gives 0.69 J/m², as the mean of its two sides."]}, "run_times": {"this_property": ["The learned potential PET-OMat, first guess at the structure, which DFT may not use (10 atoms): 7 s on 4 vCPUs (AMD EPYC).", "The learned potential PET-OMat, screening and relaxations of candidate slabs, 3 runs (at most 112 atoms): from 30 s (1 face) to 5.5 min (14 faces) on 16 vCPUs, summing to 7.5 min.", "r²SCAN relaxation in a fixed cell (40 atoms, 18 k-points, cell with vacuum, 6 steps): 1.9 min on 16 vCPUs (AMD EPYC).", "r²SCAN single point (40 atoms, 45 k-points, cell with vacuum): 5 s on one H100 GPU.", "r²SCAN single point, 2 runs (10 atoms): 76 s (864 k-points) and 2.8 min (990 k-points) on 4 vCPUs (Intel Xeon 6975P-C).", "r²SCAN relaxation in a fixed cell, 3 runs (cell with vacuum): from 38 s (10 atoms, 64 k-points, 4 steps) to 98 s (30 atoms, 24 k-points, 6 steps) on 16 vCPUs (Intel Xeon), summing to 3.6 min.", "r²SCAN single point (10 atoms, 144 k-points, cell with vacuum): 99 s on 4 vCPUs (Intel Xeon).", "r²SCAN single point, 3 runs: from 13 s (10 atoms, 900 k-points) to 3.8 min (30 atoms, 60 k-points, cell with vacuum) on 16 vCPUs, summing to 6.7 min.", "Together these used 5.7 vCPU-hours and 5 s of an H100.", "These runs were for 4 cuts of its faces together."]}}